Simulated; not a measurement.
{"formula": "NiPtCuZn", "space_group": "F-43m", "property": "relaxed structure and formation energy", "method": {"name": "r²SCAN", "program": "our DFT code", "known_error": "On alloys and other crystals with few anions or none in our tests, it missed measured formation enthalpies by 0.05 eV per atom and volumes by 1.5% on average. Its competing phases and elements may have used any of our builds. Put on one zero, their energies agreed within 0.13 meV per atom in nine of ten, but about one magnetic run in fifty ended in another state."}, "notes": ["A learned potential took the relaxation's first steps, and DFT finished it. No distortion of lower symmetry was looked for, except any that an order of spins or orbitals brings, so the crystal may be unstable against one.", "The values with spin–orbit coupling rest on a further run, with no atom moved. All the others leave it out. In our tests on six compounds, our DFT code and VASP differed by 0.01 eV per atom on average in the coupling's effect on the formation energy.", "The hull is built from a list of measured and predicted phases of these elements, in the same method. Most of those were relaxed by a learned potential and then loosely by DFT, which in a few left the potential's cell as it was.", "In our tests the cohesive energies of 22 transition metals missed by 0.4 eV per atom on average, and a compound carries its elements' errors in proportion.", "The states at the Fermi level are averaged over about 0.1 eV.", "Our list of phases has no other structure of this formula, so none was compared."], "values": {"formation_energy_eV_per_atom": -0.263, "energy_above_hull_meV_per_atom": 61, "cohesive_energy_eV_per_atom": 4.19, "band_gap_eV": 0.0, "states_at_fermi_level_per_eV_per_atom": 0.2, "unenhanced_sommerfeld_coefficient_mJ_per_K2_per_mol_of_atoms": 0.47, "density_g_per_cm3": 12.62, "volume_Å3_per_atom": 12.59, "magnetic_order": "none", "formation_energy_with_spin_orbit_eV_per_atom": -0.251, "band_gap_with_spin_orbit_eV": 0.0, "states_at_fermi_level_with_spin_orbit_per_eV_per_atom": 0.21, "dimensions_of_bonding": 3, "is_polar": false, "nearest_neighbours_Å": {"Ni–Cu": 2.54, "Ni–Zn": 2.54, "Pt–Cu": 2.54}, "neighbours": {"Ni": "4 Cu at 2.54 Å, 4 Zn at 2.54 Å and 6 Pt at 2.93 Å", "Pt": "4 Cu at 2.54 Å, 4 Zn at 2.54 Å and 6 Ni at 2.93 Å", "Cu": "4 Ni at 2.54 Å, 4 Pt at 2.54 Å and 6 Zn at 2.93 Å", "Zn": "4 Ni at 2.54 Å, 4 Pt at 2.54 Å and 6 Cu at 2.93 Å"}, "lowest_mixture_of_other_formulas": [{"formula": "PtCu2Zn", "space_group": "P4/mmm", "share_of_atoms": 0.5, "formation_energy_eV_per_atom": -0.333, "structure_is_by_analogy": true}, {"formula": "PtZn", "space_group": "P4/mmm", "share_of_atoms": 0.25, "formation_energy_eV_per_atom": -0.632, "structure_is_from": "the Materials Project"}, {"formula": "Ni", "share_of_atoms": 0.25}], "energy_above_that_mixture_meV_per_atom": 61}, "structure": {"cell": {"a": 5.862}, "sites": [["Ni", "4a", 0, 0, 0], ["Pt", "4b", 0.5, 0.5, 0.5], ["Cu", "4c", 0.25, 0.25, 0.25], ["Zn", "4d", 0.75, 0.75, 0.75]], "relaxed_in": "r²SCAN", "before_relaxation": {"source": "a calculated one from the Open Quantum Materials Database", "space_group": "F-43m", "cell": {"a": 5.923}, "sites": [["Ni", "4a", 0, 0, 0], ["Pt", "4b", 0.5, 0.5, 0.5], ["Cu", "4c", 0.25, 0.25, 0.25], ["Zn", "4d", 0.75, 0.75, 0.75]]}}, "notes_on_the_results": {"notes": ["The formation energy is relative to ferromagnetic fcc Ni, fcc Pt, fcc Cu and hcp Zn.", "No lower state came from starting with parallel or opposed spins."]}, "run_times": {"relaxation_and_ground_state": ["The learned potential PET-OMat, first guess at the structure, which DFT may not use (4 atoms): 6 s on 4 vCPUs (AMD EPYC).", "Our DFT code, r²SCAN single point, 8 runs: from 5 s (4 atoms, 9×9×9 k-mesh, light settings) to 25 s (8 atoms, 432 k-points, spin-polarised, light settings) on 4 vCPUs (AMD EPYC), summing to 89 s.", "Our DFT code, r²SCAN relaxation, 2 runs (4 atoms): 8 s (9×9×9 k-mesh, 5 steps) and 19 s (16×16×16 k-mesh, 4 steps) on 4 vCPUs (AMD EPYC).", "Our DFT code, r²SCAN single point with band energies (4 atoms, 1,024 k-points, bands at 145 k-points): 10 s on 4 vCPUs (AMD EPYC).", "Our DFT code, r²SCAN single point with density of states (4 atoms, 14×14×14 k-mesh): 9 s on 4 vCPUs (AMD EPYC).", "Our DFT code, r²SCAN+SOC single point with density of states (4 atoms, 14×14×14 k-mesh): 14 s on 16 vCPUs (AMD EPYC).", "Together these used 13 vCPU-minutes."]}}